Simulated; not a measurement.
{"formula": "Nb6Co7", "space_group": "R-3m", "property": "Raman spectrum", "method": {"name": "harmonic modes at Γ, from force constants by displacements in r²SCAN", "program": "The DFT code, with our own scripts for the modes and their symmetries", "known_error": "In our tests on 8 metals, half of 23 measured Raman lines were met within 2.1%, but three were 13 to 15% off."}, "notes": ["The lines' areas aren't calculated.", "Scattering by magnons is left out.", "The k-points can move a metal's low modes far: in our tests a denser mesh raised one by half in one metal, and made a large imaginary one real in another.", "The remaining notes are on the crystal's structure and ground state.", "r²SCAN puts the magnetic metals Cr, Fe and Co too low in energy beside many of their compounds, so one that has been made can seem unstable, most of all where that element is among its competing phases.", "r²SCAN can give a metal moments that are too large, or that the real one lacks, and can choose the wrong order."], "caution": "Some of these results are doubtful; see the notes after them.", "values": {"lines_allowed_by_symmetry": 11, "strongest_line_cm-1": null, "strongest_line_percent_of_area": null, "strongest_line_efficiency_1e-9_per_cm_per_sr": null, "total_efficiency_1e-9_per_cm_per_sr": null, "lines": [{"frequency_cm-1": 102, "symmetry": "Eg", "kinetic_energy_and_motion": "Co 67%, Nb 33%"}, {"frequency_cm-1": 127, "symmetry": "A1g", "kinetic_energy_and_motion": "Nb 89%"}, {"frequency_cm-1": 143, "symmetry": "Eg", "kinetic_energy_and_motion": "Nb 76%, Co 24%"}, {"frequency_cm-1": 153, "symmetry": "A1g", "kinetic_energy_and_motion": "Nb 98%"}, {"frequency_cm-1": 168, "symmetry": "Eg", "kinetic_energy_and_motion": "Nb 73%, Co 27%"}, {"frequency_cm-1": 184, "symmetry": "Eg", "kinetic_energy_and_motion": "Nb 61%, Co 39%"}, {"frequency_cm-1": 204, "symmetry": "A1g", "kinetic_energy_and_motion": "Co 81%, Nb 19%"}, {"frequency_cm-1": 217, "symmetry": "Eg", "kinetic_energy_and_motion": "Co 59%, Nb 41%"}, {"frequency_cm-1": 240, "symmetry": "A1g", "kinetic_energy_and_motion": "Nb 93%"}, {"frequency_cm-1": 262, "symmetry": "Eg", "kinetic_energy_and_motion": "Co 84%, Nb 16%"}, {"frequency_cm-1": 314, "symmetry": "A1g", "kinetic_energy_and_motion": "Co 99%"}], "optical_modes_by_where_symmetry_allows_them": {"Raman": "5A1g + 6Eg", "infrared": "5A2u + 6Eu", "neither Raman nor infrared": "A1u + A2g"}}, "structure": {"cell": {"a": 4.857, "c": 26.464}, "sites": [["Nb", "6c", 0, 0, 0.1685], ["Nb", "6c", 0, 0, 0.3478], ["Nb", "6c", 0, 0, 0.451], ["Co", "3a", 0, 0, 0], ["Co", "18h", 0.1681, 0.8319, 0.925]], "relaxed_in": "r²SCAN", "starting_structure": "a calculated one from the Materials Project"}, "ground_state": {"method": "r²SCAN", "program": "dft", "energy_above_hull_meV_per_atom": 37, "magnetic_order": "antiferromagnetic", "kind_of_order_is_decided_in_this_method": false}, "notes_on_the_results": {"notes": ["In r²SCAN the crystal has no gap, so any laser would be in resonance.", "A separate calculation of its harmonic spectrum, by frozen waves, found no imaginary mode at its own wavevectors.", "The remaining notes are on the crystal's structure and ground state.", "The magnetic order is undecided, since the lowest states are too close to rank with confidence."]}, "run_times": {"this_property": ["r²SCAN finite-difference Γ-point phonons with their ground state (26 atoms, 256 k-points, spin-polarised): 1.7 h on 16 vCPUs (AMD EPYC)."]}}